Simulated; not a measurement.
{"formula": "C6H14O9", "space_group": "C2/c", "property": "refractive index and optical absorption", "method": {"name": "r²SCAN+rVV10 by independent particles, moved to HSE06's gap, without excitons, local fields, phonons or spin–orbit coupling", "program": "dft", "known_error": "In our tests on three crystals of molecules or rare-gas atoms the refractive index was 6 to 9% too high, partly because their relaxed cells are denser than the measured ones."}, "notes": ["The onsets rest on HSE06's gap, which is too narrow in such crystals, and leave out excitons, which lower a real edge and so take back much of that error, or reverse it. In our two tests, that gap lay 0.3 and 0.4 eV above the measured edge of absorption.", "Coordinates of k are in the reciprocal axes of the conventional cell.", "The remaining notes are on the crystal's structure and ground state.", "In a crystal of molecules, the gap in r²SCAN+rVV10 was typically 35 to 45% narrower than by G₀W₀ in our tests."], "values": {"refractive_index_at_long_wavelengths": 1.58, "electronic_permittivity": 2.51, "refractive_index_at_589_nm": 1.59, "refractive_index_at_589_nm_by_polarisation": {"along b": 1.57, "along c": 1.59, "along a": 1.62}, "birefringence_at_long_wavelengths": 0.05, "birefringence_at_589_nm": 0.053, "abbe_number": 76, "onset_of_direct_absorption_at_1_per_μm_eV": 7.07, "onset_above_band_gap_eV": 0.13, "onset_of_direct_absorption_at_10_per_μm_eV": 7.75, "direct_absorption_at_589_nm_per_μm": 0, "efficiency_of_an_ideal_solar_cell_0.5_μm_thick_by_direct_absorption_percent": 0.0}, "structure": {"cell": {"a": 7.261, "b": 9.096, "c": 13.699, "beta": 92.72}, "sites": [["C", "8f", 0.057, 0.042, 0.401], ["C", "8f", 0.1437, 0.0137, 0.0777], ["C", "8f", 0.1838, 0.0455, 0.9715], ["H", "8f", 0.0279, 0.4967, 0.8321], ["H", "8f", 0.0669, 0.2643, 0.6692], ["H", "8f", 0.0814, 0.0114, 0.3257], ["H", "8f", 0.083, 0.1595, 0.4099], ["H", "8f", 0.1111, 0.3101, 0.2578], ["H", "8f", 0.1645, 0.1634, 0.9601], ["H", "8f", 0.1723, 0.4804, 0.04], ["O", "4e", 0, 0.3705, 0.25], ["O", "8f", 0.0607, 0.4075, 0.8717], ["O", "8f", 0.1543, 0.1839, 0.6872], ["O", "8f", 0.1995, 0.1341, 0.5904], ["O", "8f", 0.244, 0.106, 0.1453]], "relaxed_in": "r²SCAN+rVV10", "starting_structure": "a measured one from the Crystallography Open Database"}, "ground_state": {"method": "r²SCAN+rVV10", "program": "dft", "energy_above_hull_meV_per_atom": 511, "magnetic_order": "none"}, "notes_on_the_results": {"notes": ["Every transition is moved up by 1.69 eV, which makes the least direct gap 7.00 eV, as in HSE06. The band gap in HSE06 is 6.95 eV, and without phonons nothing is absorbed between the two.", "The transition across r²SCAN+rVV10's least direct gap, at a point near k = (0, 0.8, 0), is weak: its Kane energy 2|p|²/m is 0.02 eV, as a mean over polarisations. The first transition at that point whose mean Kane energy is 1 eV or more lies 1.93 eV higher.", "The polarisations' onsets lie close together: their spread, from where one reaches 1 per μm to where all do, is 0.06 eV.", "Up to 14 eV, the mean ε₂, smoothed by 0.1 eV, has 6 peaks, of which the lowest in energy and the most prominent are 0.42 at 7.8 eV, 1.2 at 9.3 eV, 1.9 at 10.0 eV and 2.8 at 12.0 eV.", "The remaining notes are on the crystal's structure and ground state.", "Its volume ends 5% smaller than in the measured structure from which it began. The calculation leaves out thermal and zero-point expansion."]}, "run_times": {"this_property": ["HSE06 single point with band energies (58 atoms, 12 k-points, bands at 7 k-points): 34 s on 16 vCPUs (AMD EPYC).", "r²SCAN+rVV10 single point with independent-particle optics (58 atoms, 42 k-points, 215 bands, k·p interpolation between the k-points): 37 s on 16 vCPUs (AMD EPYC).", "r²SCAN+rVV10 single point with independent-particle optics (58 atoms, 42 k-points, 1 k-point for the optics, 87 empty bands): 24 s on 16 vCPUs (AMD EPYC).", "Together these used 25 vCPU-minutes."]}}